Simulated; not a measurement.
{"formula": "Pb2ZrTiO6", "space_group": "Cm", "property": "surface energy and band edges", "of": {"face": "(0 1 0)", "terminations": ["half a plane of O, with Pb2ZrTiO2 at 1.49 Å beneath it as cut", "half a plane of O, with Pb2ZrTiO2 at 1.49 Å beneath it as cut"]}, "method": {"name": "r²SCAN on a slab, with HSE06 for the band edges that are marked so", "program": "dft", "known_error": "In our tests on ten faces, ionisation energies were on average 0.4 eV off in HSE06 and 0.8 in r²SCAN, and up to 1.1 and 1.7 too low (MgO), and seven faces' affinities 0.3 and 0.4 eV off on average, and up to 0.9 and 1.2; the surface energy is untested."}, "notes": ["Those differ slightly, which adds to the error of any difference between the runs, and can by itself fail a check.", "The band edges are the crystal's own, and leave out the face's states in the gap, which either side may hold.", "The cut leaves half of one plane on each side, and a face that ends in a whole plane can have very different values.", "The cut breaks 12.6 Pb–O (2.47 to 2.69 Å), 4.2 Ti–O (2.37 Å) and 4.2 Zr–O (2.17 Å) bonds per nm², besides 12.6 Pb–O (2.82 to 2.97 Å) contacts, for the two new faces together.", "The slab's two sides end in the same planes, but their atoms may lie differently, so its energy and stress are their means, and any pair of numbers has one for each.", "The slab is bare and stoichiometric. A learned potential (PET-OMat) chose its cut and starting positions, from which r²SCAN relaxed it, with its middle held. A reconstruction may have been missed.", "The remaining notes are on the crystal's structure and ground state.", "In a wide-gap oxide of Ti, V, Nb, Ta, Mo or W, the gap in r²SCAN is typically 0 to 15% below the measured edge of absorption, by our tests.", "With spin–orbit coupling a gap in r²SCAN is usually too narrow, so it needn't be nearer the real one than the gap without."], "caution": "The crystal's structure or ground state is in some doubt; see the notes after the results.", "values": {"mean_surface_energy_J_per_m2": 1.11, "ionisation_energy_eV": [6.43, 6.42], "electron_affinity_eV": [3.22, 3.21], "ionisation_energy_hse06_eV": [6.82, 6.82], "electron_affinity_hse06_eV": [2.93, 2.93], "filled_surface_states_above_valence_top_eV": 0.41, "mean_tensile_surface_stress_averaged_over_directions_N_per_m": 2.1, "outer_atoms_move_out_from_slab_middle_A": [{"O": -0.48}, {"O": -0.48}]}, "structure": {"cell": {"a": 5.962, "b": 5.804, "c": 7.983, "beta": 90.44}, "sites": [["Pb", "2a", 0, 0, 0], ["Pb", "2a", 0.001, 0, 0.5207], ["Zr", "2a", 0.4454, 0, 0.2727], ["Ti", "2a", 0.4693, 0, 0.7731], ["O", "2a", 0.3984, 0, 0.0136], ["O", "2a", 0.4001, 0, 0.5399], ["O", "4b", 0.1559, 0.2506, 0.7797], ["O", "4b", 0.1641, 0.2363, 0.2844]], "relaxed_in": "r²SCAN", "starting_structure": "a calculated one from the Materials Project", "slab": {"atoms": 60, "thickness_A": 17.4, "surface_cell": {"a": 5.96, "b": 7.98, "gamma": 89.6}}}, "ground_state": {"method": "r²SCAN", "program": "dft", "energy_above_hull_meV_per_atom": 29, "magnetic_order": "none"}, "notes_on_the_results": {"notes": ["The values leave out spin–orbit coupling, which takes the crystal's gap from 3.21 to 3.00 eV, and can move both band edges.", "Another cut of this face gives 1.13 J/m², as the mean of its two sides.", "The remaining notes are on the crystal's structure and ground state.", "The crystal's relaxation began in space group P1 with 10 atoms in the primitive cell, and ended within 0.03 Å of the higher symmetry of space group Cm.", "Another structure of this formula, one from the Materials Project in space group P4mm, lies 8 meV per atom below the crystal."]}, "run_times": {"this_property": ["The learned potential PET-OMat, first guess at the structure, which DFT may not use (10 atoms): 11 s on 4 vCPUs (AMD EPYC).", "The learned potential PET-OMat, screening and relaxations of candidate slabs, 6 runs (at most 128 atoms): from 50 s (1 face) to 5.4 min (12 faces) on 16 vCPUs, summing to 13 min.", "r²SCAN single point, 2 runs (30 atoms, cell with vacuum): 38 s (25 k-points) and 2.8 min (169 k-points) on 16 vCPUs (AMD EPYC).", "r²SCAN single point, 5 runs: from 16 s (10 atoms, 108 k-points) to 31 s (20 atoms, 54 k-points) on 4 vCPUs (AMD EPYC), summing to 1.8 min.", "r²SCAN single point, 29 runs: from 9 s (20 atoms, 63 k-points) to 8.4 min (100 atoms, 49 k-points, cell with vacuum) on 16 vCPUs, summing to 48 min.", "r²SCAN relaxation in a fixed cell, 4 runs (9 k-points, cell with vacuum): from 31 s (40 atoms, 8 steps) to 82 s (60 atoms, 9 steps) on 16 vCPUs (AMD EPYC), summing to 3.6 min.", "r²SCAN single point with band energies, 2 runs (60 atoms, 12 k-points, bands at 29 k-points, cell with vacuum): 87 to 88 s each on 16 vCPUs (AMD EPYC).", "r²SCAN single point with band energies, 2 runs (10 atoms, bands at 1 k-point): 12 s (50 k-points) and 13 s (60 k-points) on 4 vCPUs (AMD EPYC).", "HSE06 single point with band energies (10 atoms, 50 k-points, bands at 4 k-points): 19 s on 16 vCPUs (AMD EPYC).", "HSE06 single point, 2 runs (40 atoms, 6 k-points, cell with vacuum): 17 to 19 min each on 16 vCPUs (AMD EPYC).", "Together these used 29 vCPU-hours.", "These runs were for 11 cuts of its faces together."]}}